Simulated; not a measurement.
{"formula": "BiCu3S3", "space_group": "P2_12_12_1", "property": "the optical frequencies, with the atoms that move in each", "method": {"name": "lattice dynamics at Γ, starting from the crystal as relaxed in optB88-vdW", "program": "VASP 6.6.1", "run_in": "optB88-vdW", "as_run": ["VASP calculated the vibrations at Γ from displacements in optB88-vdW, for the relaxed crystal."], "in_general": "The harmonic frequencies at the zone centre of the primitive cell are calculated in the ground state's own method and magnetic order, for a metal or an insulator. They leave out the longitudinal shift, anharmonicity and the rest of the zone, so they can't show that a crystal is stable. Against 15 or more crystals' measurements, r²SCAN's and HSE06's highest frequency was typically 2 or 3% off, more if soft. Our DFT code gives the force constants, or VASP the forces on displaced atoms, from which our own scripts take them. The scripts impose the crystal's symmetry and the acoustic sum rule, and find the modes."}, "notes": ["VASP calculated the vibrations at Γ from displacements in optB88-vdW, for the relaxed crystal."], "values": {"lowest_optical_vibration_at_Γ_in_cm⁻¹": 25, "highest_vibration_at_Γ_without_the_longitudinal_shift_in_cm⁻¹": 335}, "structure": {"cell": {"a": 6.739, "b": 7.553, "c": 10.65}, "sites": [["Bi", "4a", 0.1254, 0.1755, 0.2609], ["Cu", "4a", 0.0284, 0.5489, 0.5458], ["Cu", "4a", 0.0605, 0.1886, 0.5993], ["Cu", "4a", 0.1261, 0.3664, 0.9179], ["S", "4a", 0.0911, 0.8065, 0.4247], ["S", "4a", 0.1045, 0.8217, 0.0668], ["S", "4a", 0.1218, 0.5551, 0.7499]], "relaxed_in": "optB88-vdW", "starting_structure": "a measured one from the Crystallography Open Database"}, "notes_on_the_results": {"notes": ["Optical vibrations at Γ in cm⁻¹, each with the element that has the largest share of its kinetic energy: 25 (42% Bi), 36 (54% Bi), 38 (84% Cu), 38 (44% Bi), 39 (75% Cu), 41 (63% Bi), 44 (69% Bi), 45 (48% Cu), 45 (84% Bi), 50 (45% Bi), 50 (67% Bi), 55 (54% Cu), 56 (65% Cu), 58 (92% Cu), 58 (72% Cu), 59 (79% Cu), 61 (67% Cu), 61 (55% Cu), 62 (90% Cu), 62 (66% Cu), 62 (68% Cu), 66 (49% Cu), 68 (80% Cu), 68 (73% Bi), 70 (79% Cu), 75 (77% Cu), 77 (67% Cu), 79 (82% Cu), 84 (64% Cu), 86 (84% Cu), 87 (84% Cu), 96 (92% Cu), 96 (86% Cu), 97 (85% Cu), 103 (84% Cu), 113 (73% Cu), 115 (62% Cu), 121 (70% Cu), 123 (86% Cu), 126 (80% Cu), 131 (82% Cu), 138 (81% Cu), 144 (75% Cu), 146 (72% Cu), 148 (79% Cu), 195 (72% S), 195 (68% S), 200 (76% S), 201 (71% S), 217 (78% S), 220 (78% S), 221 (72% S), 221 (72% S), 225 (70% S), 226 (76% S), 234 (72% S), 235 (79% S), 246 (83% S), 247 (84% S), 249 (88% S), 250 (79% S), 258 (90% S), 259 (86% S), 263 (92% S), 270 (87% S), 278 (90% S), 279 (89% S), 288 (91% S), 289 (84% S), 292 (80% S), 296 (89% S), 298 (88% S), 299 (92% S), 302 (84% S), 302 (87% S), 317 (87% S), 319 (93% S), 331 (86% S), 332 (86% S), 333 (84% S), 335 (83% S). In a polar crystal these are the transverse frequencies.", "Each element's frequency in cm⁻¹, if one of its atoms moved in every primitive cell, all in step, with the other atoms held, as a root mean square over sites and directions: Bi 90, Cu 129 and S 248. The root mean square of all the frequencies at Γ, with the three acoustic ones as zero, is 186 cm⁻¹."]}, "run_times": {"this_calculation": ["VASP, optB88-vdW forces in one displaced cell for Γ phonons, 42 runs (28 atoms, 54 k-points): 7.1 to 20 min each on 16 vCPUs, summing to 8.3 h."]}}